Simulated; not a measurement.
{"formula": "Mo2N", "space_group": "I4_1/amd", "property": "the elastic constants, and the bulk, shear and Young's moduli", "method": {"name": "small strains, starting from the crystal as relaxed in PBE", "program": "our DFT code", "run_in": "PBE", "as_run": ["Our DFT code strained the relaxed crystal, in PBE."], "in_general": "The cell is strained slightly along each independent direction, its atoms are relaxed, and the elastic constants are read from the stresses, in the ground state's own method and magnetic order. The moduli are Hill's means for a dense polycrystal at 0 K. They say how a perfect crystal gives at first, and nothing of when it yields or breaks. Our DFT code, VASP or ABINIT gives the forces and stresses, and our own scripts fit the constants to them. Outside our DFT code they also relax the atoms, and they correct VASP's stress for its cutoff."}, "notes": ["Our DFT code strained the relaxed crystal, in PBE."], "caution": "Some of these results are doubtful; see the notes after them.", "values": {"bulk_modulus_in_GPa": 292, "shear_modulus_in_GPa": 96, "Young's_modulus_in_GPa": 259}, "structure": {"origin_choice": 2, "cell": {"a": 4.252, "c": 8.037}, "sites": [["Mo", "8e", 0, 0.25, 0.1354], ["N", "4a", 0, 0.75, 0.125]], "relaxed_in": "PBE", "starting_structure": "a measured one from the Crystallography Open Database"}, "notes_on_the_results": {"notes": ["Elastic constants in GPa (atoms relaxed under strains of about 2%, x along a and y in the plane of a and b): C₁₁ = 556, C₁₂ = 134, C₁₃ = 220, C₃₃ = 380, C₄₄ = 50.2, C₆₆ = 149.", "A polycrystal, by Hill's mean: bulk modulus 292 GPa, shear modulus 95.8 GPa, Young's modulus 259 GPa, Poisson's ratio 0.35. The crystal is so anisotropic that the mean is only a rough guide, since Reuss's and Voigt's bounds put the shear modulus between 80.7 and 111 GPa.", "A strain moves atoms by up to 0.08 Å, so a constant may depend on the strain's size."]}, "run_times": {"this_calculation": ["Our DFT code, PBE relaxation in a fixed cell for the elastic constants, 5 runs (6 atoms, 16×16×16 k-mesh): from 8 s (3 steps) to 79 s (10 steps) on 16 vCPUs, summing to 3.4 min.", "Our DFT code, PBE single point for the elastic constants (6 atoms, 16×16×16 k-mesh): 5 s on 4 vCPUs (AMD EPYC).", "Together these used 55 vCPU-minutes."]}}